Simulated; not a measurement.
{"fragment": "SiFI3", "formula": "SiFI3", "face": "tetragonal WSi₂(112)", "about": "Part of a network of reactions for the thermal atomic layer deposition of WSi2 on itself. The slab was cut from the crystal at rev-vdW-DF2's lattice (a = 3.226, c = 7.858 Å), and is 8.4 Å thick, with its lowest 57% of atoms held and Si outermost. In rev-vdW-DF2 it had the lowest surface energy of 19 endings of 9 low-index faces that aren't polar, each in its smallest cell, at chemical potentials midway between those of the film's equilibria with its two neighbouring solids. In rev-vdW-DF2's tests of this slab with Cl, CO and an adatom, a finer k-mesh than the energies' moved an energy of adsorption by up to 0.005 eV (0.3%), a wider cell (where the site was the same) by 0.04 eV (2.4%), and more held layers by 0.09 eV (5.5%), where the percentages are of those energies' mean size. Its outer atoms shift off their symmetric places, in patterns that lie within 0.02 eV a cell of one another. The film is taken to be this form of the crystal, though it may grow in another, or be amorphous.", "method": "Plane-wave PAW DFT. rev-vdW-DF2 made the structures and vibrations, from starts that learned potentials proposed, and r²SCAN+rVV10, optB88-vdW and RPBE are single points on those structures. optB88-vdW is close kin to rev-vdW-DF2, so their agreement shows little, and RPBE has no dispersion, so it binds large fragments too weakly. A star marks what is adsorbed. Each fragment is alone in its cell on a clean face, where a film that grows is crowded and rough. Energies are electronic, with no zero-point energy unless they say so. The slab is W24Si60, with its lowest 48 atoms held, in a cell of 1.24 nm² by 27.5 Å, with a dipole correction. Its k-mesh is 2×2 shifted for structures and 3×3 for energies, which are extrapolated from a Gaussian smearing of 0.2 eV. Each energy had a search for lower electronic states. rev-vdW-DF2's also tested for a magnet, and the other methods have spin only where it found one. Free molecules and solids were relaxed in rev-vdW-DF2 too, in cells and meshes of their own, and each method has one cutoff for them and the slab. Atoms count as bonded within 1.22 times the sum of their covalent radii plus 0.1 Å, and hollows of different stacking aren't told apart. Wavenumbers are with the slab held still, so by the reduced mass the stretch of a bond to one of its atoms is too low, by up to about half where that atom is much the lighter.", "search": "The learned potential PET-MAD relaxed 112 starts, which were made by bringing the free molecule down onto the face, so a form that lies behind a barrier isn't among them. It then tried 96 changes to the lowest. Another learned potential relaxed 144 more starts. DFT relaxed 5 of the proposed structures.", "known_errors": ["Against 9 binding energies of H, O and small molecules on Ru, Rh and Ir, derived from measurements, the mean absolute error was 0.33 eV (29% of the mean size) in rev-vdW-DF2, 0.49 (43%) in r²SCAN+rVV10, 0.33 (29%) in optB88-vdW and 0.29 (25%) in RPBE. In rev-vdW-DF2, all of them were too strong. RPBE's error is mostly that of NH₃ and two alkanes, which it binds too weakly or not at all. In rev-vdW-DF2, 7 differences between them of over 0.2 eV (0.61 on average) were 25% off, and 100% had the right sign. So rev-vdW-DF2 missed our pass mark (0.2 eV and 25%, with differences under 50% off and 85% right in sign). Trends between faces are barely tested. No measured case had a halogen, a precursor or a large ligand, or was on Mo or a compound.", "A random 75 early fragments were searched again, about three times as hard and from another seed. In rev-vdW-DF2 that found a state over 0.1 eV lower (3% of a mean formation energy) in 6 of them, by at most 0.8 eV. The larger ones among them had had about 50 to 65 starts on PET-MAD, where later ones have 112."], "adsorption_energy_eV": {"reaction": "SiFI3(g) → SiFI3*", "rev-vdW-DF2": -0.76, "r²SCAN+rVV10": -0.77, "optB88-vdW": -0.87, "RPBE": 0.32, "range": "1.19 eV, 175% of their mean size (0.11 eV without RPBE)", "signs": "differ, but only by RPBE's"}, "formation_energy_eV": {"reaction": "HF(g) + SiH4(g) + 3 HI(g) → SiFI3* + 4 H2(g)", "rev-vdW-DF2": -3.93, "r²SCAN+rVV10": -4.09, "optB88-vdW": -4.14, "RPBE": -2.49, "range": "1.65 eV, 45% of their mean size (0.21 eV without RPBE)", "signs": "agree"}, "desorption": {"about": "Whole, by detailed balance with an ideal gas, assuming that every collision sticks with no barrier, on 15 sites a nm². It may react sooner. The adsorbate's atoms vibrate harmonically on a rigid slab, with imaginary modes and those under 50 cm⁻¹ raised to that, which understates the entropy of what is loosely bound.", "°C": [200, 300, 400], "rev-vdW-DF2_zero_point_change_on_adsorbing_eV": 0.01, "free_energy_of_adsorption_at_10_Pa_eV": {"rev-vdW-DF2": [0.58, 0.85, 1.11], "r²SCAN+rVV10": [0.58, 0.84, 1.11], "optB88-vdW": [0.48, 0.74, 1.01]}, "log10_rate_constant_per_s": {"rev-vdW-DF2": [9.8, 11.0, 11.8], "r²SCAN+rVV10": [9.8, 11.0, 11.8], "optB88-vdW": [8.7, 10.1, 11.1], "range": [1.1, 0.9, 0.7]}, "unbound_at_this_structure_or_too_weakly_bound_for_a_rate_in": ["RPBE"]}, "in_rev-vdW-DF2": {"bonded": "no bond to the slab", "bonds_to_the_slab_Å": "none, and the nearest contact is 3.20 Å", "own_bonds_Å": {"F1–Si2": 1.6, "Si2–I3": 2.48, "Si2–I4": 2.45, "Si2–I5": 2.46}, "bader_charge_e": 0.01, "bader_charges_e": {"F1": -0.85, "Si2": 2.03, "I3": -0.38, "I4": -0.39, "I5": -0.4}, "work_function_eV": {"clean": 4.63, "with_it": 4.57}, "largest_move_of_a_slab_atom_Å": 0.07, "wavenumbers_cm-1": "10 13 15 27 30 35 68 69 104 166 171 203 375 401 853", "poses_and_their_eV_above_it_on_the_structures_mesh": [["no bond to the slab", 0.0], ["no bond to the slab", 0.04]], "structure_Å": "F1 0.00 0.00 5.31; Si2 0.07 0.04 3.71; I3 1.77 1.75 3.13; I4 -2.12 0.74 2.84; I5 0.81 -2.16 2.91"}, "run_times": ["a search for a fragment's poses with the learned potential PET-MAD (89 atoms): 471 s on 16 vCPUs (Intel Xeon).", "relaxations with a learned potential, and not DFT (89 atoms): 18 s on one shared H100.", "rev-vdW-DF2 relaxation of a slab, 6 runs (84 to 89 atoms): 26 to 414 s each on 16 vCPUs (AMD EPYC, Intel Xeon).", "rev-vdW-DF2 single point on a slab, with a search for lower electronic states, 3 runs (84 to 89 atoms): 15 to 298 s each on 16 vCPUs (AMD EPYC).", "r²SCAN+rVV10 single point on a slab, with a search for lower electronic states, 2 runs (84 to 89 atoms): 90 to 136 s each on 16 vCPUs (AMD EPYC).", "optB88-vdW single point on a slab, with a search for lower electronic states, 2 runs (84 to 89 atoms): 30 to 63 s each on 16 vCPUs (AMD EPYC, Intel Xeon).", "RPBE single point on a slab, with a search for lower electronic states, 2 runs (84 to 89 atoms): 30 to 39 s each on 16 vCPUs (AMD EPYC, Intel Xeon).", "rev-vdW-DF2 force constants of an adsorbate by finite differences in the DFT code (89 atoms): 1,026 s on 16 vCPUs (Intel Xeon)."]}